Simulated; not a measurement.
{"material": "amorphous Hf₅₁Zr₂₉Lu₁₂Ti₈ oxide", "nominal_atomic_percent": {"Hf": 17.35, "Lu": 4.08, "O": 65.99, "Ti": 2.72, "Zr": 9.86}, "how_its_cells_were_made": "The learned potential PET-MAD-S 1.6 cooled 6 melts of about 101 atoms (starting temperature 4300 to 4500 K) at 96 to 290 K/ps, with its pressure corrected to DFT's, to 45% of their starting temperature, and then to 300 K in a few ps. VASP, in r²SCAN+rVV10 without spin, then relaxed each glass's atoms and volume at 0 K. Springs kept the hot anions from pairing. So fast a quench leaves more disorder than a real glass has, and the composition may really crystallise or unmix.", "cell": "Number 6 of 6. One cell's values scatter about the glass's.", "atoms_in_the_cell": {"Hf": 18, "Lu": 4, "O": 68, "Ti": 3, "Zr": 10}, "structure": {"method": "A learned potential's quench, last relaxed in r²SCAN+rVV10 by our DFT code.", "cubic_cell_side_angstrom": 10.793, "positions_angstrom": {"Hf": [[10.01, 0.18, 7.77], [7.09, 8.95, 7.22], [5.19, 2.4, 10.3], [4.38, 9.35, 10.18], [10.03, 7.02, 8.83], [2.67, 6.55, 10.52], [5.91, 0.38, 4.14], [2.95, 0.29, 2.24], [2.27, 3.05, 0.85], [10.3, 3.75, 7.21], [3.35, 3.87, 7.71], [9.88, 8.1, 5.93], [7.87, 1.94, 2.1], [7.46, 4.92, 9.56], [7.16, 5.84, 6.0], [2.02, 9.41, 7.69], [4.92, 0.46, 7.47], [7.35, 0.02, 9.95]], "Lu": [[0.88, 8.45, 3.08], [4.0, 8.59, 4.85], [10.51, 5.78, 0.97], [4.59, 3.26, 4.59]], "O": [[2.77, 7.81, 6.63], [2.39, 9.94, 3.9], [3.61, 5.37, 6.34], [8.23, 7.42, 5.01], [2.2, 4.58, 3.93], [1.91, 2.05, 2.61], [3.14, 10.28, 0.48], [1.46, 4.38, 7.45], [3.09, 0.2, 8.56], [0.52, 1.73, 4.81], [4.71, 4.58, 2.93], [3.1, 4.9, 0.86], [3.46, 10.29, 6.29], [6.34, 2.44, 3.24], [7.37, 5.47, 3.85], [9.61, 7.49, 2.06], [8.63, 10.38, 0.91], [5.18, 8.97, 8.17], [5.91, 4.23, 10.77], [0.91, 10.72, 6.53], [5.0, 2.5, 8.14], [8.08, 3.81, 1.42], [8.74, 6.41, 10.42], [6.98, 0.29, 7.83], [9.12, 1.75, 6.5], [7.84, 0.38, 3.67], [4.79, 7.21, 3.29], [5.76, 1.57, 5.82], [10.15, 8.53, 10.49], [8.4, 4.29, 6.47], [10.72, 8.78, 7.77], [6.72, 6.64, 1.14], [4.17, 7.66, 0.64], [3.97, 1.24, 3.95], [4.85, 9.89, 2.88], [2.4, 7.2, 4.2], [10.7, 6.94, 4.45], [7.44, 3.04, 8.86], [5.96, 4.16, 5.97], [5.29, 0.4, 9.62], [2.95, 8.15, 9.16], [0.09, 4.28, 5.33], [5.72, 7.34, 6.2], [1.61, 6.87, 1.6], [3.67, 5.53, 9.0], [9.23, 0.68, 9.51], [0.82, 10.46, 9.19], [6.21, 9.27, 0.34], [6.35, 5.79, 8.2], [9.86, 5.02, 3.0], [2.9, 2.86, 9.58], [4.01, 1.94, 1.06], [3.13, 2.46, 6.2], [0.59, 3.93, 1.41], [7.83, 8.96, 9.22], [7.29, 8.54, 2.58], [0.38, 2.03, 8.09], [8.81, 9.91, 6.4], [1.0, 1.55, 0.06], [10.35, 9.54, 4.41], [0.92, 10.21, 1.82], [0.8, 6.26, 9.88], [8.4, 7.29, 7.36], [0.1, 6.51, 6.94], [9.52, 4.88, 8.7], [6.81, 1.56, 0.44], [5.92, 9.83, 5.63], [9.68, 1.97, 3.0]], "Ti": [[9.01, 6.51, 3.53], [1.68, 1.38, 9.2], [5.65, 8.28, 2.05]], "Zr": [[8.17, 8.23, 0.63], [4.36, 6.93, 7.68], [7.13, 2.7, 6.94], [6.5, 4.88, 2.05], [1.53, 5.77, 5.67], [9.6, 0.56, 4.66], [3.19, 5.95, 2.77], [2.27, 0.87, 5.22], [10.57, 10.44, 0.23], [0.36, 3.38, 3.45]]}}, "density": {"method": "The volume that VASP's r²SCAN+rVV10 gave after the learned potential's quench.", "known_error": "It was 4% from the measured density (root mean square) in 45 oxide glasses and dense films.", "g_per_cm3": 8.0}, "thermal_conductivity": {"method": "Calculated by the harmonic theory of Allen and Feldman, in r²SCAN+rVV10 without spin, by our plane-wave PAW DFT code. That relaxed the cell's atoms again at its volume, to 0.003 eV/Å, and found its force constants by perturbation theory, at 500 eV and Γ. They were interpolated to 4×4×4 wavevectors, with the long-ranged forces of the Born charges. A mode's diffusivity sums its couplings to the others by the heat flux, and we gave that sum's delta function a Gaussian's standard deviation of 1.1 meV, which is four spacings of the lower half of the modes. The modes have Bose–Einstein statistics, and the structure is frozen at every temperature. Anharmonicity, the long free paths of sound waves, any electrons' heat and a film's interfaces are left out.", "known_error": "It usually reads low, and it failed its check on films. For about 55 bulk oxide glasses at room temperature, it gave a median 0.8 of the measured value, and 0.65 to 1.1 for eight in ten. About a quarter of those were measured as diffusivities, which we multiplied by our own heat capacities. For 19 oxide and nitride films the median was 0.8 too, but that range was 0.5 to 1.6, and it predicted the changes between one laboratory's films no better than assuming none. In–Zn and In–Ga–Zn oxides read 0.45 to 0.75, and no oxide of Hf or Zr could be checked. Other temperatures are nearly unchecked, and the cold values can be much lower still, as Si₃N₄'s was at 100 K.", "at_300_k_w_per_m_k": 0.895, "along_x_y_and_z_at_300_k_w_per_m_k": [0.909, 0.88, 0.896], "by_temperature_w_per_m_k": {"100 K": 0.42, "150 K": 0.594, "200 K": 0.728, "250 K": 0.825, "300 K": 0.895, "400 K": 0.982, "500 K": 1.03, "600 K": 1.06}}, "dielectric_response": {"method": "Perturbation theory in r²SCAN+rVV10 by our DFT code, on a shifted 2×2×2 mesh, with the ions' part from the harmonic modes at Γ. One soft mode can dominate that part in a cell.", "known_error": "These weren't themselves checked against measurements. In 356 oxide cells both constants were a median 2% above those of a method in VASP, whose static constant erred by about 25% against measured oxides. That one was 1.6 to 1.8 times too high for five of nine films with much La or Zr, and only 0.4 to 0.6 of the four highest measured constants, those of Nb₂O₅, SrTa₂O₆, LaLuO₃ and a bismuth borate.", "electronic_dielectric_constant": 4.56, "static_dielectric_constant": 21.1, "mean_born_charges_e": {"Hf": 5.01, "Lu": 3.86, "O": -2.5, "Ti": 4.54, "Zr": 5.1}}, "notes_on_the_results": {"remarks": ["2 of the 6 melts showed Bragg peaks at first, and ended amorphous only when cooled again, faster."]}, "run_times": ["r²SCAN+rVV10 relaxation, perturbation theory with a field and Allen–Feldman sums in our DFT code (103 atoms): 805 s on 16 vCPUs (AMD EPYC)."]}